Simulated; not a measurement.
{"formula": "Ba3TeO4Cl2", "space_group": "Amm2", "property": "effective masses", "method": {"name": "r²SCAN without spin–orbit coupling or phonons, as the bare bands' conductivity masses, averaged over each edge's carriers at 300 K", "program": "The DFT code and BoltzTraP2 26.3.1", "known_error": "We have no test on bands as narrow as its holes', whose masses depend strongly on the functional, and whose real carriers often hop as small polarons, while in our tests the electrons' masses of 12 semiconductors were 8% off HSE06's."}, "notes": ["A carrier's mass is the harmonic mean over directions.", "The distance to the next band is the least at one k-point, among the states within 0.1 eV of the edge.", "Spin–orbit coupling on its heavy atoms can change the masses markedly.", "Coordinates of k are in the reciprocal axes of the conventional cell.", "The remaining notes are on the crystal's structure and ground state.", "The gap in r²SCAN is typically 20 to 30% too narrow, by our tests."], "values": {"electron_mass_mₑ": 1.7, "electron_masses_by_direction_mₑ": {"along a": 1.0, "along c": 2.0, "along b": 4.3}, "electron_density_of_states_mass_mₑ": 2.7, "effective_density_of_conduction_states_at_300_K_per_cm3": 1.1e+20, "conduction_bottom_at": "near k = (0, 0.11, 1)", "distance_to_the_next_conduction_band_eV": 0.66, "hole_mass_mₑ": 4.8, "hole_masses_by_direction_mₑ": {"along a": 3.4, "along b": 3.6, "along c": 17}, "hole_density_of_states_mass_mₑ": 6.2, "effective_density_of_valence_states_at_300_K_per_cm3": 3.8e+20, "valence_top_at": "near k = (0.5, 0.37, 0)", "distance_to_the_next_valence_band_eV": 0.16}, "structure": {"cell": {"a": 5.845, "b": 5.847, "c": 13.54}, "sites": [["Ba", "2a", 0, 0, 0], ["Ba", "2a", 0, 0, 0.2926], ["Ba", "2b", 0.5, 0, 0.5083], ["Te", "2b", 0.5, 0, 0.8358], ["Cl", "2a", 0, 0, 0.6208], ["Cl", "2b", 0.5, 0, 0.1335], ["O", "8f", 0.2764, 0.2244, 0.8888]], "relaxed_in": "r²SCAN", "starting_structure": "a calculated one, made by putting other elements into a structure from the Materials Project or the Crystallography Open Database and relaxing it with the learned potential PET-OMat"}, "ground_state": {"method": "r²SCAN", "program": "dft", "energy_above_hull_meV_per_atom": 35, "magnetic_order": "none"}, "run_times": {"this_property": ["r²SCAN single point with band energies, 2 runs (10 atoms, 36 k-points): 6 s (bands at 2 k-points) and 23 s (bands at 50 k-points) on 4 vCPUs.", "r²SCAN single point with band energies, 4 runs (10 atoms, 36 k-points): from 15 s (bands at 265 k-points) to 25 s (bands at 320 k-points) on 16 vCPUs, summing to 77 s.", "BoltzTraP2, band interpolation and Boltzmann transport (10 atoms, 3 bands, 558 irreducible k-points): 4 s on 4 vCPUs (AMD EPYC).", "Together these used 23 vCPU-minutes."]}}